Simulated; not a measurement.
{"formula": "LuOBr", "space_group": "P4/nmm", "property": "Seebeck coefficient against doping and temperature", "of": {"carriers": "electrons"}, "method": {"name": "Boltzmann equation at a constant relaxation time, on r²SCAN's bands with spin–orbit coupling and without rVV10", "program": "The DFT code and BoltzTraP2 26.3.1", "known_error": "In our only tests with gaps over 1 eV in r²SCAN, on three oxides and TiCoSb, whose gaps reach 2.2 eV, it fell short of all 14 measured coefficients, typically by a third. Our checks add no k-points between the lines that a note describes, so a value can occasionally be off by several times what they show, above all where many bands cross near an edge, as in a supercell."}, "notes": ["Each mass is that of one parabolic band with as many electrons and the same conductivity or Seebeck coefficient.", "The values without an axis are for grains of all orientations side by side.", "While one sign of carrier conducts, the coefficient depends on how the relaxation time changes with energy, and not on its length. The second set of values has scattering in proportion to the density of states, which in doped crystals missed measurements by more, nearly always falling short, and sometimes had the wrong sign.", "Doping only moves the Fermi level in the static crystal's bands, which is crude at 10²¹ per cm³. Phonon drag and polarons are left out, and whether the crystal can be so doped or so heated isn't calculated.", "The remaining notes are on the crystal's structure and ground state.", "A real form can lie above another if it is made at high pressure or temperature. DFT can also misrank two forms, as r²SCAN puts rutile above anatase, and hcp Co above bcc.", "The gap in r²SCAN+rVV10 is typically 20 to 30% too narrow, by our tests."], "structure": {"origin_choice": 2, "cell": {"a": 3.743, "c": 8.298}, "sites": [["Lu", "2c", 0.25, 0.25, 0.1334], ["O", "2a", 0.75, 0.25, 0], ["Br", "2c", 0.25, 0.25, 0.67]], "relaxed_in": "r²SCAN+rVV10", "starting_structure": "a measured one from the Crystallography Open Database"}, "values": {"net_doping_per_cm3": [1e+18, 1e+19, 1e+20, 1e+21], "seebeck_coefficient_microvolt_per_K": {"300 K": [-430, -237, -79, -45], "600 K": [-520, -324, -146, -82], "900 K": [-590, -393, -212, -118]}, "seebeck_coefficient_with_scattering_by_density_of_states_microvolt_per_K": {"300 K": [-390, -199, -53, 59], "600 K": [-471, -275, -97, 39], "900 K": [-520, -322, -134, 14]}, "seebeck_coefficient_by_axis_microvolt_per_K": {"a": {"300 K": [-429, -235, -79, -42], "600 K": [-520, -323, -147, -80], "900 K": [-590, -394, -213, -118]}, "c": {"300 K": [-438, -244, -81, -63], "600 K": [-522, -326, -143, -90], "900 K": [-587, -390, -207, -114]}}, "conductivity_over_relaxation_time_1e18_per_ohm_m_s": {"300 K": [0.053, 0.53, 5.1, 36], "600 K": [0.051, 0.51, 4.9, 34], "900 K": [0.047, 0.47, 4.5, 31]}, "conductivity_over_relaxation_time_by_axis_1e18_per_ohm_m_s": {"a": {"300 K": [0.069, 0.69, 6.6, 48], "600 K": [0.066, 0.66, 6.4, 44], "900 K": [0.061, 0.61, 5.8, 40]}, "c": {"300 K": [0.02, 0.21, 2.1, 14], "600 K": [0.021, 0.21, 2.0, 13], "900 K": [0.019, 0.19, 1.8, 12]}}, "fermi_level_above_the_conduction_band_bottom_eV": {"300 K": [-0.06, 0.0, 0.12, 0.42], "600 K": [-0.18, -0.06, 0.1, 0.39], "900 K": [-0.33, -0.15, 0.06, 0.35]}, "conductivity_mass_in_electron_masses": {"300 K": [0.54, 0.54, 0.55, 0.77], "600 K": [0.55, 0.55, 0.57, 0.84], "900 K": [0.6, 0.6, 0.63, 0.92]}, "seebeck_mass_in_electron_masses": {"300 K": [0.61, 0.61, 0.59, 1.5], "600 K": [0.61, 0.62, 0.64, 1.4], "900 K": [0.7, 0.71, 0.77, 1.5]}, "highest_power_factor_over_relaxation_time_1e10_W_per_m_K2_s": {"300 K": 7.4, "600 K": 22, "900 K": 43}, "doping_at_that_power_factor_per_cm3": {"300 K": 1e+21, "600 K": 1e+21, "900 K": 1e+21}, "seebeck_coefficient_at_that_power_factor_microvolt_per_K": {"300 K": -45, "600 K": -82, "900 K": -118}, "with_a_coefficient_of_at_least_100_microvolt_per_K": {"highest_power_factor_over_relaxation_time_1e10_W_per_m_K2_s": {"300 K": 3.7, "600 K": 12}, "doping_at_that_power_factor_per_cm3": {"300 K": 4e+19, "600 K": 3e+20}, "seebeck_coefficient_at_that_power_factor_microvolt_per_K": {"300 K": -138, "600 K": -101}}, "gap_of_these_bands_eV": 4.67}, "ground_state": {"method": "r²SCAN+rVV10", "program": "dft", "energy_above_hull_meV_per_atom": 13, "magnetic_order": "none"}, "notes_on_the_results": {"notes": ["The bands have a gap of 4.67 eV, against a gap of 4.78 eV without spin–orbit coupling.", "Within 0.3 eV of their bottom, the conduction bands have minima at Γ (one valley) and at Γ (one valley, 0.27 eV higher).", "The sums count the calculated bands' states within 1.2 eV of the band edges, with BoltzTraP2's limit on the Fermi function's argument (fd._FD_XMAX) set to 60. For the second set, our script finds the mean squared velocity at each energy in bins of 0.005 meV, on up to eight randomly shifted k-meshes.", "BoltzTraP2 interpolated the bands from 234 k-points that symmetry leaves distinct, and misses further points near the edges by about 1 meV. The crystal's lattice planes lie up to 8.3 Å apart, so each k-point near a band edge was put on a line of 12 across the zone, at right angles to those planes. As a check, the sums were repeated with lines of half as many, and with a Fourier series that is smoother from one line to the next, each time with other random shifts. That changes the given tables of Seebeck coefficients and conductivities by 1% or less, with a coefficient's size taken as at least 86 μV/K and at most 500.", "The highest power factor is sought among the dopings of 10¹⁷ to 10²¹ per cm³ that give the coefficient the carriers' own sign, and leave the Fermi level within 0.5 eV of the gap. At 300, 600 and 900 K it is still rising at one of those limits. At 300 and 600 K its coefficient is under 100 μV/K in size, so the carriers' own conduction of heat would leave a poor thermoelectric.", "The remaining notes are on the crystal's structure and ground state.", "The crystal lies 13 meV per atom above another structure of this formula, one from Alexandria in space group R-3m."]}, "run_times": {"this_property": ["r²SCAN single point, 2 runs (6 atoms): 5 s (72 k-points) and 8 s (294 k-points) on 4 vCPUs (AMD EPYC).", "r²SCAN single point with band energies, 2 runs (6 atoms, 72 k-points): 5 s (bands at 3 k-points) and 9 s (bands at 69 k-points) on 4 vCPUs (AMD EPYC).", "r²SCAN+SOC single point with band energies, 3 runs (6 atoms, 72 k-points): from 26 s (bands at 40 k-points) to 29 s (bands at 43 k-points) on 4 vCPUs (Intel Xeon), summing to 81 s.", "r²SCAN+SOC single point with band energies (6 atoms, 72 k-points, bands at 146 k-points): 44 s on 4 vCPUs (Intel Xeon).", "BoltzTraP2, band interpolation and Boltzmann transport, 3 runs (6 atoms, 9 bands): from 13 s (156 irreducible k-points) to 16 s (234 irreducible k-points) on 4 vCPUs (AMD EPYC), summing to 42 s.", "BoltzTraP2, band interpolation and search for valleys (6 atoms, 9 bands, 94 irreducible k-points): 3 s on 4 vCPUs (AMD EPYC).", "Together these used 13 vCPU-minutes."]}}